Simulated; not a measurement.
{"formula": "Ca4AsPO", "space_group": "I4mm", "property": "point defect", "of": {"defect": "N on O's site"}, "method": {"name": "r²SCAN supercell at one k-point, searched from several starting structures in PBEsol, corrected for its size, and set against HSE06's band edges", "program": "VASP 6.6.1, with our DFT code for the band edges and the permittivity, and pydefect 0.10.1 for the correction", "known_error": "Twenty-four acceptors' levels were 0.26 eV from measured ones on average, and mostly too deep; formation energies were 0.5 eV off for Schottky and Frenkel pairs, nearly all in halides, and a like calculation of neutral oxygen vacancies was 0.8 eV off."}, "notes": ["Charges from +1 to −1 were calculated, in a supercell of 49 atoms whose images lie 10.1 Å apart. There, at one mean-value k-point, away from Γ, VASP relaxed eight defect structures with PBEsol, and then, with r²SCAN, the best at each charge that the defect held. A relaxation stops, often at its first step in the second functional, once it is predicted to gain under 4 meV more in the first or 8 meV in the second, and that gain is counted. One that runs out of steps may have up to 50 meV left. The size correction (after Kumagai and Oba) uses a static permittivity of 21 to 24 by axis.", "Only the nearest neighbours are listed, so longer bonds may be left out.", "The remaining notes are on the crystal's structure and ground state.", "The gap in r²SCAN is typically 20 to 30% too narrow, by our tests."], "caution": "Some of these results are doubtful; see the notes after them.", "values": {"stable_charges": null, "transition_levels": null, "formation_energy_with_fermi_level_at_valence_band_top_eV": null, "formation_energy_with_fermi_level_in_mid_gap_eV": null}, "structure": {"cell": {"a": 4.508, "c": 15.245}, "sites": [["Ca", "2a", 0, 0, 0], ["Ca", "2a", 0, 0, 0.3455], ["Ca", "4b", 0, 0.5, 0.1679], ["As", "2a", 0, 0, 0.8071], ["P", "2a", 0, 0, 0.5342], ["O", "2a", 0, 0, 0.164]], "relaxed_in": "r²SCAN", "starting_structure": "a calculated one from the Alexandria database"}, "ground_state": {"method": "r²SCAN", "program": "our DFT code", "energy_above_hull_meV_per_atom": 1, "magnetic_order": "none"}, "notes_on_the_results": {"notes": ["The band edges are HSE06's, by our DFT code, 2.0 eV apart. Aligned by the mean electrostatic potential, HSE06's valence-band top lies 0.26 eV below r²SCAN's, and its conduction-band bottom 0.14 eV above r²SCAN's, whose gap is 1.63 eV with the supercell's settings. Unless it is said below, a deep level stays put while those edges move, so its depth changes by that edge's shift.", "The defect's levels aren't settled, since at a charge of +1 the whole cell rearranged. Started from the same rearrangement, the perfect supercell gains nothing that matters in PBEsol, so the rearrangement is the defect's own, and reaches too far for this cell.", "The study goes on without counting those runs of the defect, so none of the numbers below is settled. That leaves no calculated state at a charge of +1, though one there may be stable. It may lie far lower, so any formation energy below may be far too high, and any charge beyond those that were calculated is a guess. As the Fermi level rises through the gap, the defect's charge goes from 0 to −1. (0/−1) is shallow: no deeper state of its hole was found, and a hydrogen-like model with a calculated band mass of 0.64 free-electron masses binds it by roughly 0.016 eV.", "At a charge of −1, it has 6 Ca at 2.25 to 2.54 Å, where O had 5 Ca at 2.26 to 2.50 Å.", "Formation energy, not settled: 0.18 eV with the Fermi level in mid-gap (1.17 eV at the valence-band top and −0.84 eV at the conduction-band bottom), under the conditions of growth that favour the defect most, with chemical potentials, counted from the elements at 0 K, of −1.37 eV for N and −5.60 eV for O, in equilibrium with solid Ca₄As₂O from the Materials Project, solid Ca₄P₂O from the Materials Project, solid Ca₃P₂ from OQMD, solid Ca₃AsN from the Materials Project and solid Ca₂PN₃ from the Materials Project. Where the energy is below zero, the defect would form until it had moved the Fermi level.", "At a charge of +1 at least one starting structure didn't settle, or rearranged the whole cell, and is left out.", "These further numbers aren't settled. A state at a charge of +1 isn't counted, since the whole cell rearranged. If it is counted, then by r²SCAN's own states, at +1 and −1, the uncounted state at a charge of +1 misses being stable by 6.71 eV."]}, "run_times": {"this_property": ["Our DFT code, r²SCAN single point (7 atoms, 75 k-points): 5 s on 4 vCPUs (Intel Xeon).", "Our DFT code, HSE06 single point with band energies (7 atoms, 75 k-points, bands at 1 k-point): 16 s on 16 vCPUs (AMD EPYC).", "Our DFT code, r²SCAN single point with band energies (7 atoms, 147 k-points, bands at 4 k-points): 6 s on 4 vCPUs (Intel Xeon).", "Our DFT code, r²SCAN DFPT Γ-point phonons, permittivity and Born charges with their ground state (7 atoms, 100 k-points, 600-point k-mesh for the density and further k-points of its own for the field's response): 45 s on 16 vCPUs (Intel Xeon).", "pydefect, finite-size charge corrections, 9 runs: 2 to 4 s each on 4 vCPUs, summing to 24 s.", "Its runs, timed or not, include those on the perfect crystal, and any on an element, but not those behind its hull of competing phases."]}}